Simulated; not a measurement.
{"formula": "NaHgPO4", "space_group": "Cmcm", "property": "Seebeck coefficient against doping and temperature", "of": {"carriers": "holes"}, "method": {"name": "Boltzmann equation at a constant relaxation time, on r²SCAN's bands with spin–orbit coupling", "program": "The DFT code and BoltzTraP2 26.3.1", "known_error": "In our only tests with gaps over 1 eV in r²SCAN, on three oxides and TiCoSb, whose gaps reach 2.2 eV, it fell short of all 14 measured coefficients, typically by a third."}, "notes": ["BoltzTraP2 interpolated the bands from 230 k-points that symmetry leaves distinct, and misses further points near the edges by about 2 meV.", "Each mass is that of one parabolic band with as many holes and the same conductivity or Seebeck coefficient.", "The values without an axis are for grains of all orientations side by side.", "While one sign of carrier conducts, the coefficient depends on how the relaxation time changes with energy, and not on its length. The second set of values has scattering in proportion to the density of states, which in doped crystals missed measurements by more, nearly always falling short, and sometimes had the wrong sign.", "Doping only moves the Fermi level in the static crystal's bands, which is crude at 10²¹ per cm³. Phonon drag and polarons are left out, and whether the crystal can be so doped or so heated isn't calculated.", "The remaining notes are on the crystal's structure and ground state.", "The gap in r²SCAN is typically 20 to 30% too narrow, by our tests."], "caution": "Some of these results are doubtful; see the notes after them.", "structure": {"cell": {"a": 5.858, "b": 9.394, "c": 6.464}, "sites": [["Na", "4a", 0, 0, 0], ["Hg", "4c", 0, 0.3059, 0.25], ["P", "4c", 0, 0.6391, 0.25], ["O", "8f", 0, 0.254, 0.5645], ["O", "8g", 0.2151, 0.5468, 0.25]], "relaxed_in": "r²SCAN", "starting_structure": "a calculated one from the Materials Project"}, "values": {"net_doping_per_cm3": [1e+18, 1e+19, 1e+20, 1e+21], "seebeck_coefficient_microvolt_per_K": {"300 K": [705, 507, 315, 150], "600 K": [808, 610, 412, 221], "900 K": [854, 656, 458, 262]}, "seebeck_coefficient_with_scattering_by_density_of_states_microvolt_per_K": {"300 K": [604, 406, 214, 65], "600 K": [723, 525, 329, 146], "900 K": [792, 594, 396, 206]}, "seebeck_coefficient_by_axis_microvolt_per_K": {"a": {"300 K": [692, 494, 302, 144], "600 K": [805, 607, 410, 221], "900 K": [852, 654, 456, 260]}, "b": {"300 K": [719, 521, 328, 162], "600 K": [821, 623, 425, 233], "900 K": [862, 664, 466, 269]}, "c": {"300 K": [704, 506, 313, 145], "600 K": [799, 600, 403, 210], "900 K": [848, 650, 452, 256]}}, "conductivity_over_relaxation_time_1e18_per_ohm_m_s": {"300 K": [0.012, 0.12, 1.2, 10], "600 K": [0.0083, 0.083, 0.82, 7.6], "900 K": [0.0062, 0.062, 0.61, 5.8]}, "conductivity_over_relaxation_time_by_axis_1e18_per_ohm_m_s": {"a": {"300 K": [0.0095, 0.095, 0.92, 7.5], "600 K": [0.0061, 0.061, 0.6, 5.5], "900 K": [0.0045, 0.045, 0.45, 4.2]}, "b": {"300 K": [0.011, 0.11, 1.1, 10], "600 K": [0.0085, 0.085, 0.85, 8.0], "900 K": [0.0067, 0.067, 0.66, 6.4]}, "c": {"300 K": [0.016, 0.16, 1.5, 13], "600 K": [0.01, 0.1, 1.0, 9.2], "900 K": [0.0073, 0.073, 0.73, 6.8]}}, "fermi_level_below_the_valence_band_top_eV": {"300 K": [-0.14, -0.08, -0.02, 0.06], "600 K": [-0.36, -0.24, -0.12, 0.01], "900 K": [-0.6, -0.42, -0.24, -0.06]}, "conductivity_mass_in_electron_masses": {"300 K": [2.3, 2.3, 2.4, 2.7], "600 K": [3.4, 3.4, 3.4, 3.7], "900 K": [4.6, 4.6, 4.6, 4.8]}, "seebeck_mass_in_electron_masses": {"300 K": [5.2, 5.2, 5.3, 6.1], "600 K": [5.7, 5.7, 5.7, 5.7], "900 K": [5.4, 5.4, 5.4, 5.4]}, "highest_power_factor_over_relaxation_time_1e10_W_per_m_K2_s": {"300 K": 24, "600 K": 37, "900 K": 40}, "doping_at_that_power_factor_per_cm3": {"300 K": 1e+21, "600 K": 1e+21, "900 K": 1e+21}, "seebeck_coefficient_at_that_power_factor_microvolt_per_K": {"300 K": 150, "600 K": 221, "900 K": 262}, "gap_of_these_bands_eV": 2.15}, "ground_state": {"method": "r²SCAN", "program": "dft", "energy_above_hull_meV_per_atom": 0, "magnetic_order": "none"}, "notes_on_the_results": {"notes": ["The bands have a gap of 2.15 eV, against a gap of 2.20 eV without spin–orbit coupling.", "Within 0.3 eV of their top, the valence bands have maxima at a point near k = (0.17, 1, 0.5) (2 valleys), at the zone-boundary point k = (0, 1, 0) (one valley, 0.09 eV lower) and at the zone-boundary point k = (0, 1, 0.5) (one valley, shared by 2 bands, 0.15 eV lower). Here k is in the reciprocal axes of the conventional cell. Valleys with a barrier of under 15 meV between them count as one.", "The highest power factor is sought among the dopings of 10¹⁷ to 10²¹ per cm³ that give the coefficient the carriers' own sign, and leave the Fermi level within 0.5 eV of the gap. At 300, 600 and 900 K it is still rising at one of those limits."]}, "run_times": {"this_property": ["r²SCAN+SOC single point with band energies, 3 runs (14 atoms, 48 k-points): from 15 s (bands at 48 k-points) to 25 s (bands at 165 k-points) on 16 vCPUs (AMD EPYC), summing to 57 s.", "BoltzTraP2, band interpolation and Boltzmann transport (14 atoms, 9 bands, 230 irreducible k-points): 4 s on 4 vCPUs (AMD EPYC).", "BoltzTraP2, band interpolation and search for valleys (14 atoms, 9 bands, 230 irreducible k-points): 3 s on 4 vCPUs (AMD EPYC).", "Together these used 16 vCPU-minutes."]}}